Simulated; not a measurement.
{"formula": "SmAuBi2", "space_group": "P4/nmm", "property": "Bader charges", "method": {"name": "r²SCAN+rVV10, with Bader's analysis of the density", "program": "our DFT code", "known_error": "In our tests on ten compounds of lanthanides with 4f in the core, our DFT code's charge on the lanthanide was 0.03 to 0.08 e higher than VASP's, and no other element's differed by more."}, "notes": ["Sites are numbered by element in the order of the structure's list, and are given only where an element's atoms differ by 0.05 e or more.", "A Bader charge is not an oxidation state: in a salt it's usually smaller, and in an alloy it also counts how the atoms share the space.", "Our own script averages the atoms' charges, and gives any maximum of the density on a bond between two like atoms of a non-metal or metalloid to those atoms.", "Electrons between the atoms, as in an electride, count as an atom's unless the density has a maximum there.", "The values leave out spin–orbit coupling.", "The remaining notes are on the crystal's structure and ground state.", "Sm is calculated as trivalent, with its 4f electrons held in the core, so their moment and levels are left out. Its PAW file is pslibrary's, regenerated with an added f projector that was set by agreement with VASP.", "The ground state's values with spin–orbit coupling are our DFT code's without it, plus the changes that VASP finds in r²SCAN, since our DFT code can't add it with our PAW files that hold 4f electrons in the core."], "structure": {"origin_choice": 2, "cell": {"a": 4.596, "c": 9.901}, "sites": [["Sm", "2c", 0.25, 0.25, 0.2354], ["Au", "2a", 0.75, 0.25, 0], ["Bi", "2b", 0.75, 0.25, 0.5], ["Bi", "2c", 0.25, 0.25, 0.8102]], "relaxed_in": "r²SCAN+rVV10", "starting_structure": "a calculated one from the Materials Project"}, "values": {"mean_charges_e": {"Sm": 1.53, "Au": -0.75, "Bi": -0.39}, "charges_of_unlike_sites_e": {"Bi1": -0.52, "Bi2": -0.25}, "mean_basin_volumes_Å3": {"Sm": 19.7, "Au": 23.5, "Bi": 30.7}}, "ground_state": {"method": "r²SCAN+rVV10", "program": "our DFT code", "energy_above_hull_meV_per_atom": 54, "magnetic_order_without_4f_moments": "none"}, "run_times": {"this_property": ["Our DFT code, r²SCAN+rVV10 single point with Bader charges (8 atoms, 432 k-points): 33 s on 4 vCPUs (AMD EPYC)."]}}